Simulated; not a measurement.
{"formula": "Ba4Bi3NiO12", "space_group": "Im-3m", "property": "band gap", "method": {"name": "HSE06, without phonons or spin–orbit coupling", "program": "dft", "known_error": "In our tests HSE06 left no gap in two magnets that are measured to have one of about 1 eV or more."}, "notes": ["The calculation keeps the crystal's symmetry, so it could miss a gap that needs orbitals or charges to order, or atoms to pair.", "The remaining notes are on the crystal's structure and ground state.", "r²SCAN+U can choose the wrong magnetic order, or give one to a crystal that really has none."], "caution": "The crystal's structure or ground state is in some doubt; see the notes after the results.", "structure": {"cell": {"a": 8.484}, "sites": [["Ba", "8c", 0.25, 0.25, 0.25], ["Bi", "6b", 0, 0.5, 0.5], ["Ni", "2a", 0, 0, 0], ["O", "12d", 0.25, 0, 0.5], ["O", "12e", 0.2519, 0, 0]], "relaxed_in": "r²SCAN+U (U = 2.4 eV on Ni)", "starting_structure": "a calculated one from the Alexandria database"}, "values": {"band_gap_eV": 0.0, "sizes_of_the_largest_moments_within_atomic_spheres_μB": {"Ni": 1.7}}, "ground_state": {"method": "r²SCAN+U", "program": "dft", "energy_above_hull_meV_per_atom": 17, "band_gap_eV": 0.0, "band_gap_with_spin_orbit_eV": 0.0, "magnetic_order": "antiferromagnetic"}, "notes_on_the_results": {"notes": ["The remaining notes are on the crystal's structure and ground state.", "The crystal comes out as a metal with its U, which suits insulators: a U favours moments, and an order of charges or orbitals that would open a gap can be missed."]}, "run_times": {"this_property": ["HSE06 single point with band energies, 2 runs (40 atoms, 32 k-points, bands at 1 k-point, spin-polarised): 61 to 77 s each on 32 vCPUs (AMD EPYC).", "PBEsol+U single point, 2 runs (40 atoms, 4 k-points, spin-polarised): 9 to 13 s each on 4 vCPUs (AMD EPYC).", "PBEsol+U search for the lowest filling of the orbitals (40 atoms, 4 k-points, spin-polarised, light settings): 12 s on 4 vCPUs (AMD EPYC).", "Together these used 76 vCPU-minutes."]}}